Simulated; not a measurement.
{"formula": "AgZnInF6", "space_group": "P-31c", "property": "refractive index and optical absorption", "method": {"name": "r²SCAN by independent particles, moved to HSE06's gap, without excitons, local fields, phonons or spin–orbit coupling", "program": "dft", "known_error": "In our tests on 54 crystals with direct gaps over 1.2 eV, it missed the refractive index measured below the gap by 3% on average, while Abbe numbers were about a quarter too high, and absorption near the edge was often only half the measured."}, "notes": ["The onsets share the error of HSE06's gap. In our tests on 80 compounds of Cu or Ag, HSE06 missed the measured gap by 0.35 eV on average, and was usually too narrow.", "The remaining notes are on the crystal's structure and ground state.", "r²SCAN puts Cu's and Ag's filled d levels too high, so such a compound's gap is typically 1 to 2 eV too narrow, and can close."], "caution": "Some of these results are doubtful; see the notes after them.", "structure": {"cell": {"a": 5.514, "c": 9.975}, "sites": [["Ag", "2b", 0, 0, 0], ["Zn", "2c", "1/3", "2/3", 0.25], ["In", "2d", "2/3", "1/3", 0.25], ["F", "12i", 0.0069, 0.3722, 0.1404]], "relaxed_in": "r²SCAN", "starting_structure": "a calculated one from the Alexandria database"}, "values": {"refractive_index_at_long_wavelengths": 1.52, "electronic_permittivity": 2.32, "refractive_index_at_589_nm": 1.54, "refractive_index_at_589_nm_by_polarisation": {"across c": 1.54, "along c": 1.52}, "birefringence_at_long_wavelengths": 0.02, "birefringence_at_589_nm": 0.02, "abbe_number": 52, "onset_of_direct_absorption_at_1_per_μm_eV": 4.17, "onset_above_band_gap_eV": 0.6, "onset_of_direct_absorption_at_10_per_μm_eV": 7.09, "direct_absorption_at_589_nm_per_μm": 0, "efficiency_of_an_ideal_solar_cell_0.5_μm_thick_by_direct_absorption_percent": 0.1}, "ground_state": {"method": "r²SCAN", "program": "dft", "energy_above_hull_meV_per_atom": 37, "magnetic_order": "none"}, "notes_on_the_results": {"notes": ["Every transition is moved up by 1.55 eV, which makes the least direct gap 3.57 eV, as in HSE06. That is also its band gap.", "The transition across r²SCAN's least direct gap, at Γ, is forbidden or nearly so: its Kane energy 2|p|²/m is under 0.01 eV. No transition at that point up to 3.0 eV higher has a mean Kane energy of 1 eV.", "Direct absorption that is under 1 per μm, but can still matter in a thick piece, begins at the least direct gap of 3.57 eV.", "The polarisations' onsets lie close together: their spread, from where one reaches 1 per μm to where all do, is 0.01 eV.", "Up to 11 eV, the mean ε₂, smoothed, has peaks of 0.29 at 6.3 eV, 1.2 at 9.4 eV and 1.6 at 10.5 eV.", "Spin–orbit coupling, which is left out, narrows the band gap by 0.07 eV, and may move the onsets by as much."]}, "run_times": {"this_property": ["HSE06 single point with band energies (18 atoms, 48 k-points, bands at 4 k-points): 97 s on 16 vCPUs (Intel Xeon).", "r²SCAN single point with independent-particle optics, 2 runs (18 atoms, 75 k-points): 11 s (1 k-point for the optics, 27 empty bands) and 8.5 min (56 empty bands) on 4 vCPUs (AMD EPYC).", "Together these used 61 vCPU-minutes."]}}